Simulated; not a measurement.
{"formula": "Sr2LaGaO5", "space_group": "Fmmm", "property": "point defect", "of": {"defect": "O vacancy", "site": ["O", "8e", 0.25, 0.25, 0]}, "method": {"name": "DD-RSH-CAM supercell at one k-point, with the atoms held where r²SCAN left them after a search in PBEsol, and corrected for its size", "program": "VASP 6.6.1, with our DFT code for the band gap and the permittivities, and pydefect 0.10.1 for the correction", "known_error": "Seven anion vacancies' levels were 0.2 eV from measured ones on average."}, "notes": ["In our tests on nine oxides of Zn, Cd or main-group metals, DD-RSH-CAM's gap was always wider than the measured one, by 0.7 eV on average. So this gap may be too wide, and levels may lie nearer one edge or both than is given.", "The remaining notes are on the crystal's structure and ground state.", "The gap in r²SCAN is typically 20 to 30% too narrow, by our tests."], "caution": "Some of these results are doubtful; see the notes after them.", "values": {"host_band_gap_eV": 6.3, "stable_charges": [2, 1, 0], "further_charges_may_be_stable": true, "transition_levels": [{"charges": "+2/+1", "above_valence_band_eV": 4.39, "below_conduction_band_eV": 1.91}, {"charges": "+1/0", "above_valence_band_eV": 5.26, "below_conduction_band_eV": 1.04}]}, "structure": {"cell": {"a": 9.583, "b": 9.702, "c": 11.353}, "sites": [["Sr", "8f", 0.25, 0.25, 0.25], ["Sr", "8g", 0.1734, 0, 0], ["La", "8h", 0, 0.3208, 0], ["Ga", "8i", 0, 0, 0.2486], ["O", "8e", 0.25, 0.25, 0], ["O", "16m", 0, 0.1474, 0.1463], ["O", "16n", 0.1429, 0, 0.356]], "relaxed_in": "r²SCAN", "starting_structure": "a calculated one from the Materials Project"}, "ground_state": {"method": "r²SCAN", "program": "our DFT code", "energy_above_hull_meV_per_atom": 4, "magnetic_order": "none"}, "notes_on_the_results": {"notes": ["Charges from +2 to 0 were calculated, in a supercell of 72 atoms whose images lie 9.7 Å apart. There, at one mean-value k-point, away from Γ, VASP relaxed eight defect structures with PBEsol, and then, with r²SCAN, the best at each charge that the defect held. A relaxation stops, often at its first step in the second functional, once it is predicted to gain under 4 meV more in the first or 8 meV in the second, and that gain is counted. One that runs out of steps may have up to 50 meV left. The size correction (after Kumagai and Oba) uses a static permittivity of 36 to 53 by axis. Of three sites it is on the one that is lowest at a charge of +2, by 0.84 and 1.86 eV in PBEsol. Its other charges were started only there, and on another site its levels may differ.", "VASP then ran DD-RSH-CAM on three of the defect's structures and on the perfect cell, with the atoms held. Those are the states that were stable in r²SCAN or might become so, and the hybrid hasn't tested any other charge. The valence-band top is the perfect cell's highest level, moved by r²SCAN's step from its k-point to the true top, and the gap of 6.3 eV is DD-RSH-CAM's by our DFT code. DD-RSH-CAM's share of exact exchange falls from 100% at short range to 26% at long range, which is the inverse of the crystal's electronic permittivity, and is half way between at 0.3 Å.", "As the Fermi level rises through the gap, the defect's charge goes from +2 to +1, then 0. (+2/+1) lies 4.39 eV above the valence-band top and 1.91 eV below the conduction-band bottom. (+1/0) lies 5.26 eV above the valence-band top and 1.04 eV below the conduction-band bottom. No negative state was found to be stable in the gap.", "Counting from the valence-band top, the study from r²SCAN's energies, in HSE06's gap of 5.0 eV, has (+2/+1) at 3.43 eV; (+1/0) at 4.33 eV. That puts (+2/+1) 1.56 eV and (+1/0) 0.66 eV below HSE06's conduction-band bottom.", "At a charge of +2, its 2 nearest La (at first 2.49 Å away) move about 0.2 Å outwards, and its 4 nearest Sr (at first 2.53 to 2.84 Å away) move about 0.1 Å outwards. At a charge of +1, with one unpaired electron and 59% of the atoms' spin on two La and two Sr, its 2 nearest La (at first 2.49 Å away) move about 0.15 Å outwards, and its 4 nearest Sr (at first 2.53 to 2.84 Å away) move about 0.05 Å outwards. At a charge of 0, its 2 nearest La (at first 2.49 Å away) move about 0.1 Å outwards, and its 4 nearest Sr (at first 2.53 to 2.84 Å away) move by under 0.05 Å on average.", "Much of the conduction-band bottom lies on La, whose 4f levels r²SCAN misplaces, so the defect's levels are less sure than usual. No run was made at a negative charge, since the search stops where PBEsol shows no level of the defect's own for more electrons, so such a state isn't ruled out."]}, "run_times": {"this_property": ["Our DFT code, r²SCAN DFPT permittivity and Born charges with their ground state (18 atoms, 32 k-points, further k-points of its own for the field's response): 13 s on 16 vCPUs (AMD EPYC).", "Our DFT code, RPA@r²SCAN dielectric matrix at one q-point with its ground state (18 atoms, 4 k-points, 1,101 empty bands, 150 eV screening cutoff): 21 s on 16 vCPUs (AMD EPYC).", "Our DFT code, DD-RSH-CAM single point (18 atoms, 3×3×3 k-mesh): 86 s on 16 vCPUs (Intel Xeon).", "Our DFT code, DD-RSH-CAM's screened stand-in single point with band energies (18 atoms, 3×3×3 k-mesh, bands at 2 k-points): 41 s on 16 vCPUs (AMD EPYC).", "Our DFT code, r²SCAN single point (18 atoms, 32 k-points): 14 s on 4 vCPUs (Intel Xeon).", "Our DFT code, HSE06 single point with band energies (18 atoms, 3×3×3 k-mesh, bands at 2 k-points): 72 s on 16 vCPUs (Intel Xeon).", "Our DFT code, r²SCAN single point with band energies (18 atoms, 75 k-points, bands at 4 k-points): 26 s on 4 vCPUs (Intel Xeon).", "Our DFT code, r²SCAN DFPT Γ-point phonons, permittivity and Born charges with their ground state (18 atoms, 32 k-points, further k-points of its own for the field's response): 35 s on 16 vCPUs (AMD EPYC).", "pydefect, finite-size charge corrections, 10 runs: 2 to 3 s each on 4 vCPUs, summing to 26 s.", "Its runs, timed or not, include those on the perfect crystal, and the semilocal search for the defect's structures."]}}